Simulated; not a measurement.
{"formula": "SrNb2O6", "space_group": "P2_1/c", "property": "band gap under pressure", "method": {"name": "r²SCAN, from cells of slightly less and more volume with the shape and atoms relaxed, at 0 K", "program": "dft", "known_error": "In our tests of r²SCAN on nine mostly stiff crystals without moments, the gap's dE/d ln V was on average 1.0 eV from the measured one and its dE/dP 7 meV per GPa, though a soft crystal's error per GPa can be many times that."}, "notes": ["The remaining notes are on the crystal's structure and ground state.", "In a wide-gap oxide of Ti, V, Nb, Ta, Mo or W, the gap in r²SCAN is typically 0 to 15% below the measured edge of absorption, by our tests."], "values": {"gap_slope_with_pressure_meV_per_GPa": 8.6, "gap_slope_with_log_volume_eV": -1.01, "least_direct_gap_slope_with_log_volume_eV": -1.01, "hydrostatic_bulk_modulus_GPa": 118}, "structure": {"cell": {"a": 7.717, "b": 5.601, "c": 11.046, "beta": 90.32}, "sites": [["Sr", "4e", 0.2499, 0.0352, 0.0391], ["Nb", "4e", 0.0122, 0.5258, 0.144], ["Nb", "4e", 0.4764, 0.0336, 0.3573], ["O", "4e", 0.0336, 0.7187, 0.9743], ["O", "4e", 0.0483, 0.6373, 0.712], ["O", "4e", 0.2486, 0.1408, 0.3711], ["O", "4e", 0.2508, 0.0328, 0.6462], ["O", "4e", 0.4491, 0.6421, 0.7129], ["O", "4e", 0.4668, 0.7195, 0.9743]], "relaxed_in": "r²SCAN", "starting_structure": "a measured one from the Crystallography Open Database"}, "ground_state": {"method": "r²SCAN", "program": "dft", "energy_above_hull_meV_per_atom": 0, "band_gap_eV": 3.53, "magnetic_order": "none"}, "notes_on_the_results": {"notes": ["With 2% less and more volume (steps of 0.02 in ln V), and the shape and atoms relaxed, the pressure changes by +2.52 and −2.22 GPa, which is a bulk modulus of 118 GPa. Each 1% of volume changes a by 0.46%, b by 0.28% and c by 0.26%, and the angles too.", "The r²SCAN gap changes by +23 meV when squeezed and by −18 meV when stretched, so dE/d ln V is −1.01 eV and dE/dP is 8.6 meV per GPa.", "The gap stays direct, so the least direct gap has nearly the same slope."]}, "run_times": {"this_property": ["r²SCAN relaxation in a fixed cell, 7 runs (36 atoms, 90 k-points): from 21 s (1 step) to 4.6 min (9 steps) on 16 vCPUs (AMD EPYC), summing to 16 min.", "r²SCAN single point with band energies, 3 runs (36 atoms, bands at 32 k-points): from 18 s (16 k-points) to 31 s (24 k-points) on 16 vCPUs, summing to 70 s.", "Together these used 4.6 vCPU-hours."]}}